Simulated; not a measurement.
{"formula": "CuPuF6", "space_group": "P-1", "property": "refractive index and optical absorption", "method": {"name": "r²SCAN by independent particles, moved to HSE06's gap, without excitons, local fields, phonons or spin–orbit coupling", "program": "dft", "known_error": "We have no test on magnets, and in our tests on 54 other crystals with direct gaps over 1.2 eV, it missed the refractive index measured below the gap by 3% on average."}, "notes": ["Spin–orbit coupling, which is left out, splits a partly filled f shell, and may change the gap and this spectrum markedly.", "The onsets share the error of HSE06's gap. We have no test on such magnets, and in our tests on four magnetic dioxides of actinides HSE06 missed the measured gap by 0.3 eV on average.", "Coordinates of k are in the reciprocal axes of the conventional cell.", "The remaining notes are on the crystal's structure and ground state.", "A partly filled 5f shell has several states in r²SCAN, and a calculation can end in one that is up to 0.1 eV per atom above the lowest, with another gap and another ranking of the magnetic orders. An order of the 5f electrons can distort a crystal far more here than it really does: in our tests it strained a cubic one by 3.5%.", "r²SCAN puts the filled 5f levels of plutonium too high and the empty ones too low, so the real gap may be much wider than r²SCAN's, as it was by 1.5 to 2 eV in our tests of three dioxides.", "r²SCAN can choose the wrong magnetic order, or give one to a crystal that really has none."], "caution": "Some of these results are doubtful; see the notes after them.", "structure": {"cell": {"a": 5.089, "b": 5.166, "c": 5.734, "alpha": 89.74, "beta": 65.31, "gamma": 62.4}, "sites": [["Cu", "1a", 0, 0, 0], ["Pu", "1g", 0, 0.5, 0.5], ["F", "2i", 0.1313, 0.1027, 0.2377], ["F", "2i", 0.14, 0.2333, 0.7712], ["F", "2i", 0.4968, 0.3995, 0.2544]], "relaxed_in": "r²SCAN", "starting_structure": "a calculated one from the Open Quantum Materials Database"}, "values": {"refractive_index_at_long_wavelengths": 1.62, "electronic_permittivity": 2.62, "refractive_index_at_589_nm": 1.66, "refractive_index_at_589_nm_by_polarisation": {"at 51° from b": 1.62, "at 27° from a": 1.64, "at 40° from c": 1.7}, "birefringence_at_long_wavelengths": 0.077, "birefringence_at_589_nm": 0.088, "abbe_number": 21, "onset_of_direct_absorption_at_1_per_μm_eV": 3.53, "onset_above_band_gap_eV": 0.09, "onset_of_direct_absorption_at_10_per_μm_eV": 4.16, "direct_absorption_at_589_nm_per_μm": 0, "efficiency_of_an_ideal_solar_cell_0.5_μm_thick_by_direct_absorption_percent": 1.1}, "ground_state": {"method": "r²SCAN", "program": "dft", "energy_above_hull_meV_per_atom": 68, "magnetic_order": "ferrimagnetic", "kind_of_order_is_decided_in_this_method": false}, "notes_on_the_results": {"notes": ["Every transition is moved up by 2.58 eV, which makes the least direct gap 3.49 eV, as in HSE06. The band gap in HSE06 is 3.44 eV, and without phonons nothing is absorbed between the two.", "The transition across r²SCAN's least direct gap, at the zone-boundary point k = (0, 0.5, 0), is forbidden or nearly so: its Kane energy 2|p|²/m is under 0.01 eV. No transition at that point up to 3.0 eV higher has a mean Kane energy of 1 eV.", "The polarisations' onsets lie close together: their spread, from where one reaches 1 per μm to where all do, is 0.02 eV.", "Up to 10 eV, the mean ε₂, smoothed by 0.1 eV, has peaks of 1.9 at 4.5 eV, 1.1 at 7.7 eV and 2.4 at 9.8 eV.", "The shift exceeds the gap that it corrects, so the strength of the absorption near the edge is uncertain. Where that absorption is strong, the index is uncertain too, even at long wavelengths. In a magnet one shift for all transitions is crude, and those within an ion's own shell, which colour many such crystals, are missing. With Pu, spin–orbit coupling could lower the edge by anything from almost nothing to about 1.2 eV, and no value from this spectrum is corrected for that. If p, d or f levels of Pu form a band edge, spin–orbit coupling mixes them, which can brighten a weak or forbidden transition, though not one that parity forbids. r²SCAN misplaces the f levels of Pu, so the transitions from or to them are unreliable.", "The remaining notes are on the crystal's structure and ground state.", "The crystal's relaxation began in space group R-3 with 8 atoms in the primitive cell, and didn't keep that symmetry.", "The ground state's moments on plutonium are the spins alone, without the orbital moments that spin–orbit coupling brings. The real moments on plutonium, and their order, may be quite different, or they may vanish.", "The magnetic order is undecided, since the states that were compared may fill their orbitals differently.", "Against the structure on which the magnetic orders were first compared, the lowest one's relaxation strains the crystal by up to 5.1% and shifts atoms by up to 0.12 Å."]}, "run_times": {"this_property": ["HSE06 single point with band energies, 2 runs (8 atoms, 60 k-points, bands at 6 k-points, spin-polarised): 3.0 to 3.5 min each on 16 vCPUs (Intel Xeon).", "PBEsol+U single point, 2 runs (8 atoms, 3×3×3 k-mesh, spin-polarised): 6 to 10 s each on 4 vCPUs.", "PBEsol+U search for the lowest filling of the orbitals (8 atoms, 3×3×3 k-mesh, spin-polarised, light settings): 35 s on 4 vCPUs (Intel Xeon).", "r²SCAN single point with independent-particle optics, 2 runs (8 atoms, 336 k-points, spin-polarised): 1.8 min (1 k-point for the optics, 24 empty bands) and 5.4 min (38 empty bands, k·p interpolation between the k-points) on 16 vCPUs (Intel Xeon).", "Together these used 3.7 vCPU-hours."]}}